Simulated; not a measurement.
{"formula": "Th(SeO3)2", "space_group": "Pna2_1", "property": "Bader charges", "method": {"name": "r²SCAN, with Bader's analysis of the density", "program": "our DFT code", "known_error": "In our tests on over 100 crystals, our DFT code's and VASP's mean charges of an element differed by 0.01 e in the median, and by about 0.3 e at most, in perchlorates, where our DFT code's match a calculation with all the electrons."}, "notes": ["A Bader charge is not an oxidation state: in a salt it's usually smaller, and in an alloy it also counts how the atoms share the space.", "Our own script averages the atoms' charges, and gives any maximum of the density on a bond between two like atoms of a non-metal or metalloid to those atoms.", "The values leave out spin–orbit coupling.", "The remaining notes are on the crystal's structure and ground state.", "The gap in r²SCAN is typically 20 to 30% too narrow, by our tests."], "caution": "The crystal's structure or ground state is in some doubt; see the notes after the results.", "values": {"mean_charges_e": {"Th": 2.92, "Se": 2.13, "O": -1.2}, "mean_basin_volumes_Å3": {"Th": 17.4, "Se": 15.4, "O": 14.6}}, "structure": {"cell": {"a": 7.252, "b": 11.179, "c": 6.691}, "sites": [["Th", "4a", 0.1507, 0.1464, 0], ["Se", "4a", 0.0474, 0.8162, 0.0111], ["Se", "4a", 0.1481, 0.4583, 0.0512], ["O", "4a", 0.027, 0.6407, 0.6], ["O", "4a", 0.0706, 0.9556, 0.114], ["O", "4a", 0.0729, 0.2484, 0.7023], ["O", "4a", 0.1252, 0.1581, 0.3448], ["O", "4a", 0.1865, 0.8466, 0.5278], ["O", "4a", 0.1932, 0.512, 0.2806]], "relaxed_in": "r²SCAN", "starting_structure": "a calculated one from the Materials Project"}, "ground_state": {"method": "r²SCAN", "program": "our DFT code", "energy_above_hull_meV_per_atom": 5, "magnetic_order": "none"}, "notes_on_the_results": {"notes": ["The remaining notes are on the crystal's structure and ground state.", "The crystal lies 5 meV per atom above another structure of this formula, one from the Materials Project in space group P2_1/c."]}, "run_times": {"this_property": ["Our DFT code, r²SCAN single point with Bader charges (36 atoms, 90 k-points): 26 s on 16 vCPUs (AMD EPYC)."]}}